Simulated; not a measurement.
{"formula": "ScHf2Ni9", "space_group": "P4/mmm", "property": "plasma frequency and Fermi velocity", "method": {"name": "r²SCAN", "program": "The DFT code and BoltzTraP2 26.3.1", "known_error": "In our tests on 28 metals, its plasma frequencies missed the measured ones by 13% in the median and were mostly too high, most of all in the magnets Fe and FeSn, at 1.7 and 2.6 times the measured."}, "notes": ["BoltzTraP2 interpolated the bands from 16428 irreducible k-points. The sums over the Fermi surface are at 300 K, without spin–orbit coupling. The plasma frequency is Drude's, unscreened. All electrons are taken to have one mean free path λ, which isn't calculated. Correlations that make electrons heavier are left out.", "These are the figures of the magnetic order that is given, and can change much with that order."], "caution": "The crystal's structure or ground state is in some doubt; see the notes after the results.", "structure": {"cell": {"a": 3.683, "c": 11.056}, "sites": [["Sc", "1a", 0, 0, 0], ["Hf", "2g", 0, 0, 0.3314], ["Ni", "1c", 0.5, 0.5, 0], ["Ni", "2e", 0, 0.5, 0.5], ["Ni", "2h", 0.5, 0.5, 0.3343], ["Ni", "4i", 0, 0.5, 0.1668]], "relaxed_in": "r²SCAN", "starting_structure": "a calculated one from the Alexandria database"}, "values": {"plasma_frequency_eV": 3.19, "rms_fermi_velocity_1e5_m_per_s": 3.41, "resistivity_times_mean_free_path_1e-16_ohm_m2": 24.5, "lowest_plasma_frequency_eV": 3.1, "highest_plasma_frequency_eV": 3.24, "resistivity_times_mean_free_path_along_best_axis_1e-16_ohm_m2": 24.1, "resistivity_times_mean_free_path_along_worst_axis_1e-16_ohm_m2": 25.2, "spin_polarisation_of_current_percent": 0}, "ground_state": {"method": "r²SCAN", "program": "dft", "energy_above_hull_meV_per_atom": 16, "magnetic_order": "ferromagnetic", "kind_of_order_is_decided_in_this_method": false}, "notes_on_the_results": {"notes": ["The plasma frequency is 3.24 eV in the ab plane and 3.10 along c, with a root mean square of 3.19.", "The resistivity times λ is 24.1 × 10⁻¹⁶ Ω m² in the ab plane and 25.2 along c, with a harmonic mean of 24.5.", "The mean plasma frequency is 2.26 eV for the majority spin and 2.26 eV for the minority spin, which add in squares. In these sums the two spins have 0.10 and 0.32 states per eV and atom, with root-mean-square velocities of 4.90 and 2.77 × 10⁵ m/s. With one relaxation time, the current's spin polarisation is 0%.", "The remaining notes are on the crystal's structure and ground state.", "Another structure of this formula, one built by analogy in space group R-3m, lies 6 meV per atom below the crystal.", "The magnetic order is undecided, since no order with opposed spins was tried. DFT often gives a metal weak moments that the real one lacks, so this one's may not be real."]}, "run_times": {"this_property": ["r²SCAN single point with band energies, 73 runs (12 atoms, 588 k-points, spin-polarised): from 20 s (bands at 60 k-points) to 67 s (bands at 411 k-points) on 16 vCPUs, summing to 47 min.", "BoltzTraP2, band interpolation and Boltzmann transport, 5 runs (12 atoms): from 14 s (16 bands, 60 irreducible k-points) to 65 s (18 bands, 2,223 irreducible k-points) on 4 vCPUs (AMD EPYC), summing to 2.5 min.", "BoltzTraP2, band interpolation and Boltzmann transport, 2 runs (12 atoms, 18 bands): 4.4 min (5,967 irreducible k-points) and 26 min (16,428 irreducible k-points) on 32 vCPUs.", "Together these used 29 vCPU-hours."]}}